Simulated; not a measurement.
{"formula": "ZrF4", "space_group": "P2_1/c", "property": "electronic permittivity and Born charges", "method": {"name": "HSE06 perturbation theory, with the ions held, on the structure from r²SCAN", "program": "dft", "known_error": "In our tests of HSE06 on 19 crystals without moments, the electronic permittivity was typically 2% from the measured one, and at worst 35% too low."}, "notes": ["The indices and the reflectance, at normal incidence, hold well below the gap and above the vibrations, and the polarisability is by Clausius and Mossotti's relation. A single permittivity is a mean over directions, and the single index and the reflectance follow from the mean electronic permittivity. The principal indices are listed lowest first, and the birefringence is their spread.", "Tensors have x along a and y in the plane of a and b, and a Born tensor is that of the atom at its site's listed position, with a row for each direction of the field. An element's sites are numbered in the structure's order.", "The structure's stability wasn't tested in HSE06.", "The remaining notes are on the crystal's structure and ground state.", "The measured crystal that matches it was made under high pressure, and may be only metastable at normal pressure.", "The gap of a halide in r²SCAN is typically 25 to 35% too narrow, by our tests."], "structure": {"cell": {"a": 5.589, "b": 5.602, "c": 7.981, "beta": 105.93}, "sites": [["Zr", "4e", 0.2117, 0.1667, 0.1698], ["F", "4e", 0.0052, 0.0398, 0.7086], ["F", "4e", 0.1413, 0.6579, 0.5214], ["F", "4e", 0.3132, 0.2407, 0.4522], ["F", "4e", 0.4826, 0.0422, 0.7348]], "relaxed_in": "r²SCAN", "starting_structure": "a measured one from the Crystallography Open Database"}, "values": {"electronic_permittivity": 2.58, "refractive_index": 1.6, "principal_refractive_indices": [1.593, 1.597, 1.625], "birefringence": 0.031, "reflectance_below_the_gap": 0.054, "electronic_polarisability_Å3_per_formula_unit": 4.94, "electronic_permittivity_tensor": [[2.55, 0, 0], [0, 2.54, 0], [0, 0, 2.64]], "born_charges_e": [{"site": "Zr", "mean": 5.15, "tensor": [[5.07, 0.16, -0.05], [0.26, 5.03, 0.13], [-0.07, 0.41, 5.36]]}, {"site": "F1", "mean": -1.33, "tensor": [[-1.44, -0.88, 0.43], [-0.93, -1.64, 0.41], [0.43, 0.39, -0.91]]}, {"site": "F2", "mean": -1.15, "tensor": [[-0.98, 0.16, -0.42], [0.18, -1.11, 0.39], [-0.45, 0.46, -1.35]]}, {"site": "F3", "mean": -1.31, "tensor": [[-0.91, 0.18, 0.52], [0.18, -0.77, -0.47], [0.52, -0.41, -2.25]]}, {"site": "F4", "mean": -1.37, "tensor": [[-1.74, 1.01, -0.48], [0.91, -1.51, 0.42], [-0.44, 0.41, -0.86]]}]}, "measured": ["Measured on ZrF4 (phase not stated): refractive index 1.59 (monoclinic).", "Measured on ZrF4 (monoclinic, C2/c): refractive index 1.59 (at 589 nm).", "Measured on ZrF4 (monoclinic, C2/c): refractive index 1.59 (at 589 nm, single value)."], "ground_state": {"method": "r²SCAN", "program": "dft", "energy_above_hull_meV_per_atom": 0, "magnetic_order": "none"}, "run_times": {"this_property": ["HSE06 single point (20 atoms, 12 k-points): 26 s on 16 vCPUs (AMD EPYC).", "HSE06 DFPT permittivity and Born charges with their ground state (20 atoms, 12 k-points): 2.7 min on 16 vCPUs (AMD EPYC).", "Together these used 51 vCPU-minutes."]}}